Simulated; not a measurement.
{"formula": "ScZr3Rh4", "space_group": "Pmmm", "property": "orbital make-up of the electronic states", "method": {"name": "r²SCAN, with Löwdin's projections of the states", "program": "our DFT code", "known_error": "In our tests on 61 crystals, our DFT code and VASP agreed within 0.05 eV on a centre and 1 point on a share nine times in ten, but another choice of orbitals often changes a share by 10 to 60% of itself, and typically moves a centre by 0.1 eV, or by 0.3 for an early metal's d and 0.7 for a metal's p."}, "notes": ["Our DFT code projects the states on free atoms' orbitals, made orthogonal by Löwdin's method, and our own script averages over energy, so counts and shares are approximate.", "A shell's centre is the mean energy of the middle 80% of its filled states, over all its element's atoms, and its marks are the means around their 10% and 90% points. Its count includes its share of the bonds, so a formally empty shell has one too.", "Energies are from the Fermi level, and states are counted down to −12 eV, or −17 for Sc 3d and Zr 4d. A shell may have gaps between its marks, so its centre is a mean and needn't be a level. Weight in a distant band can pull a mark far out, and the centre too.", "Densities of states are of both spins, and are converged to about 5%, except beside narrow peaks and in dips. Those at the Fermi level are averaged over about 0.1 eV, so beside a steep edge they take in its tail.", "The rest of the states lies in shells that aren't named, such as most elements' outer s, or in no orbital, as between the atoms. Most metals' empty p shells aren't projected on, so their neighbours' counts and shares take in part of that weight.", "The d shell of Sc is wide enough to take in part of the neighbours' states, so its weight in the filled states and at the Fermi level can be too high."], "values": {"filled_shells": {"Sc 3d": {"electrons_per_atom": 1.7, "centre_eV": -2.8, "lower_mark_eV": -4.5, "upper_mark_eV": -0.6}, "Zr 4d": {"electrons_per_atom": 2.9, "centre_eV": -3.08, "lower_mark_eV": -4.7, "upper_mark_eV": -0.5}, "Rh 4d": {"electrons_per_atom": 8.3, "centre_eV": -3.22, "lower_mark_eV": -4.5, "upper_mark_eV": -1.7}}, "states_at_the_fermi_level_per_eV_per_atom": 0.79, "mean_states_per_eV_per_atom_in_ranges_from_the_fermi_level": {"−1.5 to 0 eV": 0.45, "−0.3 to 0 eV": 0.74, "0 to 0.3 eV": 0.93, "0 to 1.5 eV": 1.19}, "shares_at_the_fermi_level_percent": {"Zr 4d": 41, "Rh 4d": 39, "Sc 3d": 6, "the rest": 14}, "states_at_the_fermi_level_per_eV_per_atom_of_its_element": {"Sc 3d": 0.41, "Zr 4d": 0.86, "Rh 4d": 0.61}}, "structure": {"cell": {"a": 3.186, "b": 4.673, "c": 9.359}, "sites": [["Sc", "1a", 0, 0, 0], ["Zr", "1c", 0, 0, 0.5], ["Zr", "2r", 0, 0.5, 0.2468], ["Rh", "1f", 0.5, 0.5, 0], ["Rh", "1h", 0.5, 0.5, 0.5], ["Rh", "2s", 0.5, 0, 0.2494]], "relaxed_in": "r²SCAN", "starting_structure": "a calculated one from the Alexandria database"}, "ground_state": {"method": "r²SCAN", "program": "our DFT code", "energy_above_hull_meV_per_atom": 56, "magnetic_order": "none"}, "notes_on_the_results": {"notes": ["Within 1.5 eV of the Fermi level the density of states, per eV and atom and averaged over about 0.1 eV, is highest (1.45) at +1.40 eV. Within 1.5 eV of the Fermi level it is lowest (0.27) at −0.90 eV."]}, "run_times": {"this_property": ["Our DFT code, r²SCAN single point with density of states (8 atoms, 352 k-points, 2,058-point k-mesh for the density of states): 22 s on 16 vCPUs (AMD EPYC)."]}}